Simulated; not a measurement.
{"formula": "Sc3Au4Si2", "space_group": "C2/m", "property": "Bader charges", "method": {"name": "r²SCAN, with Bader's analysis of the density", "program": "our DFT code", "known_error": "In our tests on over 100 crystals, our DFT code's and VASP's mean charges of an element differed by 0.01 e in the median, and by about 0.3 e at most, in perchlorates, where our DFT code's match a calculation with all the electrons."}, "notes": ["Sites are numbered by element in the order of the structure's list, and are given only where an element's atoms differ by 0.05 e or more.", "A Bader charge is not an oxidation state: in a salt it's usually smaller, and in an alloy it also counts how the atoms share the space.", "Our own script averages the atoms' charges, and gives any maximum of the density on a bond between two like atoms of a non-metal or metalloid to those atoms.", "Electrons between the atoms, as in an electride, count as an atom's unless the density has a maximum there.", "The values leave out spin–orbit coupling."], "values": {"mean_charges_e": {"Sc": 1.66, "Au": -1.3, "Si": 0.1}, "charges_of_unlike_sites_e": {"Au1": -1.32, "Au2": -1.27}, "mean_basin_volumes_Å3": {"Sc": 11.0, "Au": 24.5, "Si": 16.2}}, "structure": {"cell": {"a": 10.052, "b": 4.338, "c": 8.346, "beta": 116.2}, "sites": [["Sc", "2a", 0, 0, 0], ["Sc", "4i", 0.344, 0, 0.3194], ["Au", "4i", 0.0871, 0, 0.4086], ["Au", "4i", 0.2991, 0, 0.9449], ["Si", "4i", 0.3816, 0, 0.7122]], "relaxed_in": "r²SCAN", "starting_structure": "a calculated one from the Alexandria database"}, "ground_state": {"method": "r²SCAN", "program": "our DFT code", "energy_above_hull_meV_per_atom": 82, "magnetic_order": "none"}, "run_times": {"this_property": ["Our DFT code, r²SCAN single point with Bader charges (9 atoms, 576 k-points): 10 s on 16 vCPUs (AMD EPYC)."]}}